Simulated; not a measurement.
{"formula": "Ba7In2Se6F8", "space_group": "C2/m", "property": "vacancy", "of": {"defect": "In vacancy", "charge": 0}, "method": {"name": "r²SCAN supercell, relaxed in a fixed cell", "program": "dft", "known_error": "In 25 pure metals the vacancy's energy was 0.3 eV from the measured one on average and up to 1.1 eV off, and five vacancies other than O's in compounds with a gap were 0.2 to 1.1 eV too low; no alloy or metallic compound was checked, and of magnetic compounds only two oxides, whose O vacancies were 0.3 and 0.9 eV too high."}, "notes": ["It is in a supercell of 69 atoms that repeats every 10.9 Å.", "In the compound the chemical potential of In is at most its element's, and wherever it is lower, the vacancy costs less by as much.", "Only the neutral defect was calculated, though in a crystal with a gap a charged one may cost less.", "The remaining notes are on the crystal's structure and ground state.", "The gap in r²SCAN is typically 20 to 30% too narrow, by our tests."], "structure": {"cell": {"a": 24.162, "b": 4.412, "c": 10.941, "beta": 106.85}, "sites": [["Ba", "2a", 0, 0, 0], ["Ba", "4i", 0.1721, 0, 0.24], ["Ba", "4i", 0.3654, 0, 0.0988], ["Ba", "4i", 0.4578, 0, 0.6457], ["In", "4i", 0.1716, 0, 0.624], ["Se", "4i", 0.0674, 0, 0.6336], ["Se", "4i", 0.2383, 0, 0.8496], ["Se", "4i", 0.3113, 0, 0.4994], ["F", "4i", 0.064, 0, 0.2604], ["F", "4i", 0.113, 0, 0.9968], ["F", "4i", 0.3835, 0, 0.836], ["F", "4i", 0.4766, 0, 0.1203]], "relaxed_in": "r²SCAN", "starting_structure": "a measured one from the Crystallography Open Database"}, "values": {"formation_energy_with_its_atom_put_in_its_element_eV": 2.91, "the_same_with_no_atom_moved_eV": 4.94, "element_as": "tetragonal In (space group I4/mmm)", "change_of_net_moment_muB": 1.0}, "ground_state": {"method": "r²SCAN", "program": "dft", "energy_above_hull_meV_per_atom": 0, "magnetic_order": "none"}, "notes_on_the_results": {"notes": ["Relaxing moves the nearest atoms: 4 Se by between 1.50 Å inwards and 0.22 Å outwards. The distances that shorten by 0.4 Å or more, to under 3.6 Å, are 1 Ba–F from 3.03 to 2.61 Å, 1 Se–Se from 4.12 to 2.35 Å and 1 Se–Se from 4.27 to 3.10 Å. One further F atom moves by 1.7 Å.", "The crystal's gap in r²SCAN is 1.70 eV, and the vacancy leaves 1.0 electrons in it, about 0.4 eV above the valence band, and 1.0 empty states in it, about 1.2 eV above the valence band. Further filled levels lie up to about 0.3 eV above the valence band.", "A learned potential (PET-OMat) gave DFT its first guess. It also pushed the atoms around this vacancy to look for other minima, and the lowest that it reached in that way led DFT to a higher form. Seven further starting structures for DFT had a new bond between two of the vacancy's anions, or one anion moved into the empty site. One of the second kind gave the lowest form. Also relaxed: the same site from its first guess, 0.09 eV higher (its largest move is Se's 1.78 Å, its shortest new contact is Se–Se at 2.33 Å and its highest filled level lies about 0.3 eV above the valence band); the same site from a pushed guess, 0.19 eV higher (its largest move is Se's 3.03 Å, its shortest new contact is Se–Se at 2.38 Å and its highest filled level lies about 0.6 eV above the valence band); the same site from a starting structure with an anion in the empty site, 0.83 eV higher (its largest move is Se's 2.14 Å, its shortest new contact is Se–Se at 2.38 Å and its highest filled level lies about 0.9 eV above the valence band); the same site from a starting structure with bonded anions, 0.84 eV higher; the same site from the undistorted crystal, 0.91 eV higher."]}, "run_times": {"this_property": ["The learned potential PET-OMat, relaxations of a supercell with a vacancy (68 atoms, 1 defect position): 99 s on 16 vCPUs (AMD EPYC).", "r²SCAN relaxation in a fixed cell, 21 runs (6 k-points): from 33 s (68 atoms, 7 steps) to 2.5 min (68 atoms, 19 steps) on 16 vCPUs, summing to 33 min.", "r²SCAN single point, 23 runs: from 29 s (68 atoms, 6 k-points, spin-polarised) to 79 s (68 atoms, 12 k-points, spin-polarised) on 16 vCPUs, summing to 20 min.", "r²SCAN single point, 2 runs (23 atoms): 20 s (36 k-points) and 24 s (18 k-points) on 4 vCPUs (AMD EPYC).", "Together these used 15 vCPU-hours.", "Its runs, timed or not, include those on the perfect crystal, but not any shared ones behind its element's energy."]}}